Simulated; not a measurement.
{"formula": "Sr2Pd4CuSb3", "space_group": "P-4m2", "property": "electric field gradients and quadrupole couplings", "method": {"name": "r²SCAN", "program": "our DFT code", "known_error": "In our tests on 74 crystals, 83 quadrupole couplings of various elements lay typically 10% from the measured ones, and within 25% four times in five, though small ones can be far off."}, "notes": ["The gradients are for atoms at rest. Vzz is the tensor's principal value of largest size. A coupling is the size of eQVzz/h, for the isotope's tabulated quadrupole moment Q (Stone, IAEA, INDC(NDS)-0833, 2021). A site's number counts its element's sites in the structure's order.", "Spin–orbit coupling is left out, which can move the gradients at and beside Sb. In our tests it moved some heavy elements' by next to nothing, and Bi's in Bi₂Se₃ by over half."], "caution": "Some of these results are doubtful; see the notes after them.", "structure": {"cell": {"a": 4.587, "c": 10.512}, "sites": [["Sr", "2g", 0, 0.5, 0.254], ["Pd", "1a", 0, 0, 0], ["Pd", "1b", 0.5, 0.5, 0], ["Pd", "2g", 0, 0.5, 0.6178], ["Cu", "1c", 0.5, 0.5, 0.5], ["Sb", "1d", 0, 0, 0.5], ["Sb", "2g", 0, 0.5, 0.8676]], "relaxed_in": "r²SCAN", "starting_structure": "a calculated one from the Alexandria database"}, "values": {"sites": {"Sr": {"Vzz_1e21_V_per_m2": 0.28, "asymmetry": 0.46, "isotope": "87Sr", "quadrupole_coupling_size_MHz": 2.03, "highest_NQR_line_MHz": 0.332}, "Pd1": {"Vzz_1e21_V_per_m2": 1.94, "asymmetry": 0.0, "isotope": "105Pd", "quadrupole_coupling_size_MHz": 31.0, "highest_NQR_line_MHz": 9.31}, "Pd2": {"Vzz_1e21_V_per_m2": 2.13, "asymmetry": 0.0, "isotope": "105Pd", "quadrupole_coupling_size_MHz": 34.1, "highest_NQR_line_MHz": 10.2}, "Pd3": {"Vzz_1e21_V_per_m2": 6.05, "asymmetry": 0.41, "isotope": "105Pd", "quadrupole_coupling_size_MHz": 96.5, "highest_NQR_line_MHz": 28.1}, "Cu": {"Vzz_1e21_V_per_m2": 2.89, "asymmetry": 0.0, "Vzz_axis": "along c", "isotope": "63Cu", "quadrupole_coupling_size_MHz": 15.4, "highest_NQR_line_MHz": 7.7}, "Sb1": {"Vzz_1e21_V_per_m2": -5.32, "asymmetry": 0.0, "isotope": "121Sb", "quadrupole_coupling_size_MHz": 69.9, "highest_NQR_line_MHz": 21.0}, "Sb2": {"Vzz_1e21_V_per_m2": 2.35, "asymmetry": 0.02, "isotope": "121Sb", "quadrupole_coupling_size_MHz": 30.9, "highest_NQR_line_MHz": 9.26}}}, "ground_state": {"method": "r²SCAN", "program": "our DFT code", "energy_above_hull_meV_per_atom": 14, "magnetic_order": "none"}, "notes_on_the_results": {"notes": ["By Löwdin's projections, Cu's d orbitals hold 9.82 electrons, and dxy + dx²−y² − (dxz + dyz)/2 − dz² is −0.01, with z along the axis of Vzz. These counts move charge from anions to cations, so they compare only between sites with like neighbours, and to about 0.03 electron. A positive imbalance makes Vzz more positive, but uneven p orbitals, which aren't counted, often outweigh it.", "The gradient at Pd1, Pd2 and Pd3 is what is left of large parts that cancel. In our repeats of gradients over 0.3 × 10²¹ V/m² that passed our other checks, our DFT code's and VASP's sizes differed by over a quarter at 3 of 36 sites of Pd and 12 of 55 of Pt.", "At Sr, Pd1, Pd2, Pd3, Sb1 and Sb2, a coarser mesh of k-points may change the gradient by up to a quarter, or by 0.04 × 10²¹ V/m² where it is small."]}, "run_times": {"this_property": ["Our DFT code, r²SCAN single point with electric field gradients (10 atoms, 1,800 k-points): 39 s on 16 vCPUs (Intel Xeon).", "Our DFT code, r²SCAN single point with electric field gradients (10 atoms, 800 k-points): 62 s on 4 vCPUs (AMD EPYC).", "Our DFT code, r²SCAN single point (10 atoms, 384 k-points): 58 s on 4 vCPUs (AMD EPYC).", "Together these used 18 vCPU-minutes."]}}